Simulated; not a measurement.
{"formula": "LaRh2Al2", "space_group": "I4/mmm", "property": "electric field gradients and quadrupole couplings", "method": {"name": "r²SCAN", "program": "dft", "known_error": "In our tests on 74 crystals, 83 quadrupole couplings of various elements lay typically 10% from the measured ones, and within 25% four times in five, though small ones can be far off."}, "notes": ["The gradients are for atoms at rest. Vzz is the tensor's principal value of largest size. A coupling is the size of eQVzz/h, for the isotope's tabulated quadrupole moment Q (Stone, IAEA, INDC(NDS)-0833, 2021). A site's number counts its element's sites in the structure's order."], "caution": "Some of these results are doubtful; see the notes after them.", "values": {"sites": {"La": {"Vzz_1e21_V_per_m2": 0.64, "asymmetry": 0.0, "isotope": "139La", "quadrupole_coupling_size_MHz": 3.17, "highest_NQR_line_MHz": 0.678}, "Rh1": {"Vzz_1e21_V_per_m2": 14.2, "asymmetry": 0.0}, "Rh2": {"Vzz_1e21_V_per_m2": -10.7, "asymmetry": 0.0}, "Al1": {"Vzz_1e21_V_per_m2": 3.87, "asymmetry": 0.31, "Vzz_axis": "at right angles to c", "isotope": "27Al", "quadrupole_coupling_size_MHz": 13.7, "highest_NQR_line_MHz": 4.04}, "Al2": {"Vzz_1e21_V_per_m2": -1.7, "asymmetry": 0.0, "Vzz_axis": "along c (towards a neighbouring Rh)", "isotope": "27Al", "quadrupole_coupling_size_MHz": 6.02, "highest_NQR_line_MHz": 1.81}}}, "structure": {"cell": {"a": 4.271, "c": 20.77}, "sites": [["La", "4e", 0, 0, 0.1313], ["Rh", "4d", 0, 0.5, 0.25], ["Rh", "4e", 0, 0, 0.4317], ["Al", "4c", 0, 0.5, 0], ["Al", "4e", 0, 0, 0.3082]], "relaxed_in": "r²SCAN", "starting_structure": "a calculated one from the Alexandria database"}, "ground_state": {"method": "r²SCAN", "program": "dft", "energy_above_hull_meV_per_atom": 65, "magnetic_order": "none"}, "notes_on_the_results": {"notes": ["By Löwdin's projections, Al1's p orbital along the axis of Vzz holds 0.60 electrons, and the two across it 0.74 each on average; Al2's p orbital along the axis of Vzz holds 0.83 electrons, and the two across it 0.68 each on average. These counts move charge from anions to cations, so they compare only between sites with like neighbours, and to about 0.03 electron. In our tests an imbalance of under 0.2 electron followed the gradient poorly.", "At La, Rh1 and Rh2, a coarser mesh of k-points may change the gradient by up to a quarter, or by 0.04 × 10²¹ V/m² where it is small.", "The remaining notes are on the crystal's structure and ground state.", "Another structure of this formula, one from OQMD in space group P4/nmm, lies 22 meV per atom below the crystal."]}, "run_times": {"this_property": ["r²SCAN single point with electric field gradients, 2 runs (10 atoms): 5 s (1,125 k-points) and 21 s (2,304 k-points) on 16 vCPUs.", "r²SCAN single point (10 atoms, 512 k-points): 50 s on 4 vCPUs (Intel Xeon).", "Together these used 10 vCPU-minutes."]}}